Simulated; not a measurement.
{"formula": "SrLa2TeO7", "space_group": "P2_1/c", "property": "band gap under pressure", "method": {"name": "r²SCAN, from cells of slightly less and more volume with the shape and atoms relaxed, at 0 K", "program": "dft", "known_error": "In our tests of r²SCAN on nine mostly stiff crystals without moments, the gap's dE/d ln V was on average 1.0 eV from the measured one and its dE/dP 7 meV per GPa, though a soft crystal's error per GPa can be many times that."}, "notes": ["The slopes leave out spin–orbit coupling, which can change them.", "The remaining notes are on the crystal's structure and ground state.", "The gap in r²SCAN is typically 20 to 30% too narrow, by our tests."], "values": {"gap_slope_with_pressure_meV_per_GPa": 20.3, "gap_slope_with_log_volume_eV": -2.03, "least_direct_gap_slope_with_log_volume_eV": -2.01, "hydrostatic_bulk_modulus_GPa": 99.9}, "structure": {"cell": {"a": 8.896, "b": 5.767, "c": 12.8, "beta": 105.25}, "sites": [["Sr", "4e", 0.0079, 0.0266, 0.3626], ["La", "4e", 0.298, 0.5191, 0.4203], ["La", "4e", 0.4319, 0.0084, 0.6303], ["Te", "4e", 0.2131, 0.0395, 0.1655], ["O", "4e", 0.002, 0.5387, 0.337], ["O", "4e", 0.1819, 0.2529, 0.5397], ["O", "4e", 0.1969, 0.7338, 0.5753], ["O", "4e", 0.2403, 0.1735, 0.7475], ["O", "4e", 0.2587, 0.6327, 0.8003], ["O", "4e", 0.435, 0.0455, 0.1778], ["O", "4e", 0.4929, 0.24, 0.4907]], "relaxed_in": "r²SCAN", "starting_structure": "a guess, made by putting other elements into another crystal's structure, and relaxing or resizing it with learned potentials"}, "ground_state": {"method": "r²SCAN", "program": "dft", "energy_above_hull_meV_per_atom": 0, "band_gap_eV": 3.76, "band_gap_with_spin_orbit_eV": 3.76, "magnetic_order": "none"}, "notes_on_the_results": {"notes": ["With 2% less and more volume (steps of 0.02 in ln V), and the shape and atoms relaxed, the pressure changes by +2.12 and −1.88 GPa, which is a bulk modulus of 99.9 GPa. Each 1% of volume changes a by 0.35%, b by 0.33% and c by 0.29%, and the angles too.", "The r²SCAN gap changes by +43 meV when squeezed and by −38 meV when stretched, so dE/d ln V is −2.03 eV and dE/dP is 20.3 meV per GPa.", "The least direct gap changes by +43 meV when squeezed and by −37 meV when stretched, so its dE/d ln V is −2.01 eV and its dE/dP is 20.1 meV per GPa."]}, "run_times": {"this_property": ["r²SCAN relaxation in a fixed cell, 7 runs (44 atoms, 72 k-points): from 34 s (3 steps) to 72 s (6 steps) on 16 vCPUs (AMD EPYC), summing to 6.2 min.", "r²SCAN single point with band energies, 3 runs (44 atoms, 18 k-points, bands at 34 k-points): 24 to 32 s each on 16 vCPUs (AMD EPYC), summing to 81 s.", "Together these used 2.0 vCPU-hours."]}}